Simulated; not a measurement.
{"formula": "NaAlH3BP2O10", "space_group": "C2/c", "property": "band gap under pressure", "method": {"name": "r²SCAN, from cells of slightly less and more volume with the shape and atoms relaxed, at 0 K", "program": "dft", "known_error": "In our tests of r²SCAN on nine mostly stiff crystals without moments, the gap's dE/d ln V was on average 1.0 eV from the measured one and its dE/dP 7 meV per GPa, though a soft crystal's error per GPa can be many times that."}, "notes": ["The remaining notes are on the crystal's structure and ground state.", "The gap in r²SCAN is typically 20 to 30% too narrow, by our tests."], "structure": {"cell": {"a": 10.422, "b": 7.968, "c": 9.006, "beta": 117.13}, "sites": [["Na", "4e", 0, 0.1337, 0.25], ["Al", "4c", 0.25, 0.25, 0], ["H", "4d", 0.25, 0.25, 0.5], ["H", "8f", -0.0029, 0.3177, 0.9327], ["B", "4e", 0, 0.5312, 0.25], ["P", "8f", 0.2248, 0.0663, 0.6807], ["O", "8f", 0.0678, 0.3656, 0.9022], ["O", "8f", 0.1078, 0.42, 0.2424], ["O", "8f", 0.1624, 0.202, 0.543], ["O", "8f", 0.1771, 0.1092, 0.109], ["O", "8f", 0.1781, 0.098, 0.815]], "relaxed_in": "r²SCAN", "starting_structure": "a measured one from the Crystallography Open Database"}, "values": {"gap_slope_with_pressure_meV_per_GPa": 86.0, "gap_slope_with_log_volume_eV": -6.15, "least_direct_gap_slope_with_log_volume_eV": -6.15, "hydrostatic_bulk_modulus_GPa": 71.6}, "ground_state": {"method": "r²SCAN", "program": "dft", "energy_above_hull_meV_per_atom": 0, "band_gap_eV": 6.8, "magnetic_order": "none"}, "notes_on_the_results": {"notes": ["With 2% less and more volume (steps of 0.02 in ln V), and the shape and atoms relaxed, the pressure changes by +1.50 and −1.36 GPa, which is a bulk modulus of 71.6 GPa. Each 1% of volume changes a by 0.41%, b by 0.37% and c by 0.18%, and the angles too.", "The r²SCAN gap changes by +123 meV when squeezed and by −124 meV when stretched, so dE/d ln V is −6.15 eV and dE/dP is 86.0 meV per GPa.", "The gap stays direct, so the least direct gap has nearly the same slope."]}, "run_times": {"this_property": ["r²SCAN relaxation in a fixed cell, 7 runs (36 atoms, 128 k-points): from 19 s (2 steps) to 60 s (7 steps) on 16 vCPUs (AMD EPYC), summing to 4.6 min.", "r²SCAN single point with band energies, 3 runs (36 atoms, 32 k-points, bands at 37 k-points): 9 to 12 s each on 16 vCPUs (AMD EPYC), summing to 31 s.", "Together these used 81 vCPU-minutes."]}}